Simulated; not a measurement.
{"material": "amorphous In₂O₃", "defect": "interstitial Ni", "method": "These results are calculated by density functional theory, in the hybrid HSE06 unless a key names another functional. The film is modelled by 6 periodic cells, with no surface, which were chosen from 8 for a low energy and a wide gap. First the learned potential PET-MAD-S 1.6 quenched them from the melt at about 60 K/ps, with springs to keep hot anions from pairing. r²SCAN then aged each by keeping whichever of over 100 local disturbances lowered it, and r²SCAN+rVV10 relaxed it to zero stress. Plain r²SCAN then relaxed its atoms once more. Each site is a random hollow of a cell. The film only relaxes about the defect, and isn't melted or annealed with it, so an impurity that was there during growth may be bonded otherwise. The search can move the defect by a bond or more, and to another place at each charge. Our plane-wave PAW DFT code relaxed each charge at fixed volume and spin, first in r²SCAN (500 eV) from distorted starts and from the neighbouring charges' structures, and then in HSE06 (450 eV) from the best of those, and at some sites also from the bond that two holes make in the cell with nothing added, at the k-point (¼, ¼, ¼), with Γ too for the band edges. Spin–orbit coupling and zero-point motion are left out. Charged cells have Kumagai and Oba's correction, and vertical levels that of Gake et al., both in our own code, with the film's dielectric constants from perturbation theory in r²SCAN, at Γ in one to three of its cells. A carrier that is trapped away from the defect gets a point charge of its own, even in a neutral cell. Where such a neutral has one pair and no spin, the defect's point charge is shifted by the dipole of the ions' moves. With a distant carrier the correction is rough, and can be off by more than the error stated below.", "known_error": "In our tests, mostly on vacancies, H and main-group guests in oxides and nitrides, a site's thermodynamic level in HSE06 moved by 0.05 eV in VASP at the same structures (root mean square), by 0.2 in a cell four times as large, and by 0.2 with 60% more starts, which moved a mean of six sites by 0.1. Most hardly moved, and a few by 1 eV or more. Those starts moved HSE06's vertical levels by 0.4 eV, and formation energies in both HSE06 and r²SCAN by 0.2, apart from two sites in Si₃N₄. Where we compared them, HSE06's gaps of such cells lay from about 1.5 eV under measured ones (SiO₂ and AlN) to about 1 over (Nb₂O₅), so whether a level near an edge is in a real film's gap isn't settled.", "check_against_measurements": "In HSE06, eleven vertical levels in amorphous oxides were 0.9 eV from measured absorption, photoemission and detrapping energies (root mean square), which misses our bar of 0.6, though an absorption also has the attraction that these leave out. The error in a change was 1.2 eV, against 2.1 for predicting none. HSE06's thermodynamic levels in two silicate glasses failed against redox potentials in melts: under 80% of pairs were in order, and changes were worse than predicting none. A melt compensates each charge and these cells don't, and the errors follow the defect's charge, by about 1 eV for each unit.", "definitions": "A level is the Fermi level at which two relaxed charges are equal in energy, whatever barrier lies between them. A vertical level keeps the atoms of its first charge, and has no attraction between electron and hole. Each method's edges are its own highest filled and lowest empty levels of the same cell with nothing added. They can be tail states, and they and the film's own traps can lie on the miscoordinated atoms that a fast quench leaves. U is the level at which a charge gains an electron less that at which it loses one. It is given only at sites where every carrier is on or beside the defect, and the spin on the Ni changes in both steps with no bond between anions made or broken, so its mean needn't be the difference of the mean levels. A carrier counts as spread if under about half of it lies in a sphere of 15 atoms' volume. So small a cell can't hold a shallow, hydrogen-like state. A state with no unpaired electron is spin-restricted. Some vertical levels' final states were also tried with two unpaired electrons, of parallel or opposed spins, and the lowest that is on or beside the defect counts. Each method has its own state of each charge, which is the lowest that it found before any correction, except that one with a spread carrier has to be 0.7 eV lower to count, and one with a carrier trapped elsewhere 0.5 eV. Charges that weren't tried can be lower, as the film itself can trap further carriers. A bond is any contact within 0.45 Å of the covalent radii's sum that no third atom bridges at over 80°. But two cations, or two anions, that have two N or O neighbours in common count as bonded only if they share a filled orbital near the gap. Formation energies have the Fermi level at the method's own valence edge, and exchange atoms with fcc Ni. They leave out what the glass itself gained, where undoing the defect shows a gain. If the Ni held all the change, its formal valence would be the charge. An atom's spin or share is that in its Voronoi cell. Where a state lists contacts between the film's cations, two that have an N or O neighbour in common appear only if they share a filled orbital near the gap. A real bond can be missing from that list.", "charges_tried": ["+4", "+3", "+2", "+1", "0"], "site": "1 of 6", "place_angstrom": [5.11, 10.08, 1.39], "the_host_cells_atoms_by_number_of_bonds_in_r2scan": {"In": {"5": 13, "6": 28, "7": 1}, "O": {"3": 12, "4": 51}}, "structure_before_relaxing_made_from_the_r2scan_host": {"lattice_angstrom": [[11.032, 0.12, -0.12], [0.121, 11.403, -0.137], [-0.122, -0.139, 10.785]], "positions_angstrom": {"In1": [1.84, 6.7, 9.29], "In2": [9.65, 4.87, 6.31], "In3": [7.88, 2.33, 7.94], "In4": [6.54, 10.0, 7.52], "In5": [6.27, 4.1, 5.9], "In6": [9.14, 10.82, 5.7], "In7": [10.49, 5.0, 2.98], "In8": [1.48, 9.78, 8.03], "In9": [4.71, 3.44, 9.56], "In10": [9.07, 2.32, 4.21], "In11": [7.63, 8.54, 10.56], "In12": [1.3, 7.07, 5.53], "In13": [3.9, 9.38, 10.35], "In14": [7.4, 5.58, 8.67], "In15": [5.98, 8.79, 2.44], "In16": [9.4, 11.39, 9.0], "In17": [10.43, 6.89, 0.0], "In18": [6.09, 0.4, -0.04], "In19": [8.51, 10.86, 2.52], "In20": [4.2, 5.75, 4.13], "In21": [5.63, 0.68, 4.68], "In22": [3.38, 11.33, 2.55], "In23": [8.11, 2.72, 0.98], "In24": [0.84, 10.87, 4.02], "In25": [10.73, 3.53, 9.24], "In26": [0.56, 1.65, 6.93], "In27": [2.47, 4.25, 6.71], "In28": [9.64, 7.98, 3.02], "In29": [0.61, 9.61, 0.47], "In30": [5.18, 3.11, 2.17], "In31": [4.46, 6.92, 7.6], "In32": [0.08, 1.75, 1.26], "In33": [7.37, 5.61, 2.56], "In34": [3.83, 9.44, 5.34], "In35": [2.07, 2.82, 3.87], "In36": [2.38, 7.63, 2.38], "In37": [2.73, 0.99, 10.05], "In38": [7.23, 7.51, 5.22], "In39": [3.84, 1.33, 7.13], "In40": [9.63, 8.28, 7.76], "In41": [2.28, 4.39, 0.65], "In42": [5.04, 6.34, 0.45], "O43": [11.32, 8.32, 9.04], "O44": [1.25, 2.34, 10.48], "O45": [8.19, 3.18, 5.94], "O46": [7.68, 1.35, 9.94], "O47": [2.03, 0.44, 7.96], "O48": [2.35, 4.81, 4.66], "O49": [10.49, 6.82, 6.45], "O50": [4.59, 5.3, 6.25], "O51": [3.22, 8.25, 8.75], "O52": [1.77, 9.74, 2.3], "O53": [2.76, 11.08, 4.61], "O54": [3.21, 3.07, 8.21], "O55": [5.43, 2.2, 6.05], "O56": [7.74, 0.29, 7.35], "O57": [4.25, 8.27, 1.21], "O58": [9.4, 1.28, 2.34], "O59": [3.17, 7.62, 4.33], "O60": [4.07, -0.02, 0.77], "O61": [2.27, 2.23, 5.83], "O62": [5.77, 9.8, 9.49], "O63": [5.76, 6.7, 9.25], "O64": [0.51, 6.91, 3.53], "O65": [2.31, 6.27, 7.27], "O66": [6.32, 3.76, 8.32], "O67": [4.71, 1.2, 9.24], "O68": [3.56, 5.47, -0.8], "O69": [9.75, 8.83, 0.98], "O70": [7.11, 10.25, 1.09], "O71": [8.75, 7.01, 9.4], "O72": [9.45, 6.16, 1.63], "O73": [8.15, 9.0, 6.35], "O74": [1.39, 7.55, 0.58], "O75": [6.29, 4.51, 0.84], "O76": [9.89, 3.36, 0.29], "O77": [3.86, 2.96, 0.55], "O78": [7.71, 0.51, 4.41], "O79": [5.44, 8.33, 6.4], "O80": [8.49, 3.82, 2.78], "O81": [10.48, 10.32, 7.35], "O82": [6.51, 1.6, 1.68], "O83": [0.45, 3.77, 7.38], "O84": [7.8, 9.0, 3.48], "O85": [1.85, 9.01, 6.16], "O86": [5.81, 4.33, 3.77], "O87": [10.61, 3.81, 4.65], "O88": [10.48, 0.92, 5.24], "O89": [7.49, 5.86, 6.55], "O90": [0.61, 5.17, 10.15], "O91": [10.02, 1.73, 8.23], "O92": [4.06, 1.83, 3.42], "O93": [5.01, 10.98, 6.34], "O94": [8.71, 6.36, 4.12], "O95": [8.34, 9.6, 8.96], "O96": [6.86, 7.3, 1.11], "O97": [2.03, 10.34, 10.03], "O98": [5.9, 6.99, 3.65], "O99": [10.11, 9.96, 3.85], "O100": [1.35, 1.07, 2.79], "O101": [1.04, 3.75, 2.24], "O102": [5.05, 10.3, 3.54], "O103": [3.52, 5.69, 2.01], "O104": [8.98, 4.29, 8.34], "O105": [10.66, 11.5, -0.05], "Ni106": [5.11, 10.08, 1.39]}}, "gap_in_hse06_ev": 2.2, "gap_in_r2scan_ev": 1.18, "levels": [{"charges": "+4/+3", "above_valence_edge_in_hse06_ev": 1.19, "below_conduction_edge_in_hse06_ev": 1.0, "above_valence_edge_in_r2scan_ev": -0.27, "notes_on_hse06": ["Here a carrier lies mainly on the film's atoms beyond the defect's first neighbours at charge +4, in a trap that the film has anyway or that the defect made."]}, {"charges": "+3/+2", "above_valence_edge_in_hse06_ev": 0.64, "below_conduction_edge_in_hse06_ev": 1.55, "above_valence_edge_in_r2scan_ev": 0.38}, {"charges": "+2/+1", "above_valence_edge_in_hse06_ev": null, "below_conduction_edge_in_hse06_ev": null, "notes_on_hse06": ["Here there is no value, as a carrier is spread over the cell at charge +1."]}, {"charges": "+1/0", "above_valence_edge_in_hse06_ev": null, "below_conduction_edge_in_hse06_ev": null, "notes_on_hse06": ["Here there is no value, as a carrier is spread over the cell at charge +1 and 0."]}, {"charges": "+4/+2", "above_valence_edge_in_hse06_ev": 0.92, "below_conduction_edge_in_hse06_ev": 1.28, "above_valence_edge_in_r2scan_ev": 0.06, "notes_on_hse06": ["Here a carrier lies mainly on the film's atoms beyond the defect's first neighbours at charge +4, in a trap that the film has anyway or that the defect made."]}], "vertical_levels": [{"from_charge": "+3", "to_charge": "+2", "above_valence_edge_in_hse06_ev": 1.98, "below_conduction_edge_in_hse06_ev": 0.22}, {"from_charge": "+2", "to_charge": "+3", "above_valence_edge_in_hse06_ev": -0.46, "below_conduction_edge_in_hse06_ev": 2.65, "notes_on_hse06": ["Here it lies within the valence band."]}], "states_in_hse06": [{"charge": "+4", "unpaired_electrons": 2, "carriers": "some trapped elsewhere in the film", "lowest_of_the_charges_tried_at_fermi_levels": "below 0.92 eV", "formation_energy_in_r2scan_ev": -2.37, "correction_included_in_hse06_ev": 2.06, "bonds_of_the_added_Ni": "O at 1.99, O at 1.99, O at 2.02, O at 2.09, O at 2.22 Å", "new_bonds_between_anions": ["O53–O61 at 1.46 Å"], "atoms_with_most_spin": [{"atom": "Ni106", "spin": 1.7}], "trapped_pairs": [{"what": "two holes, in a new bond", "mainly_on": [{"atom": "O53", "from_the_added_atom_angstrom": 4.4, "bonds": "O at 1.46, In at 2.19, In at 2.29 Å"}, {"atom": "O61", "from_the_added_atom_angstrom": 4.9, "bonds": "O at 1.46, In at 2.27, In at 2.34, In at 2.43 Å"}]}], "other_minima": [{"uncorrected_energy_over_this_in_hse06_ev": 0.85, "unpaired_electrons": 2}, {"uncorrected_energy_over_this_in_hse06_ev": 1.02, "unpaired_electrons": 2}, {"uncorrected_energy_over_this_in_hse06_ev": 1.11, "unpaired_electrons": 2}], "unpaired_electrons_tried_in_either_method": [0, 2, 4], "starts": {"HSE06": 5, "r²SCAN": 24}, "largest_force_ev_per_angstrom": 0.028, "relaxed_positions_of_atoms_that_moved_over_0.15_angstrom": {"In2": [9.59, 4.89, 6.08], "In3": [7.83, 2.26, 7.7], "In4": [6.64, 9.87, 7.46], "In6": [9.32, 10.62, 5.68], "In7": [10.29, 4.97, 2.84], "In10": [8.96, 2.24, 3.98], "In12": [1.25, 7.27, 5.56], "In18": [6.18, 0.39, -0.37], "In19": [8.77, 10.61, 2.35], "In21": [6.02, 0.71, 5.19], "In23": [7.8, 3.16, 0.33], "In24": [0.59, 11.17, 3.64], "In25": [10.74, 3.57, 9.03], "In26": [0.52, 1.46, 6.91], "In27": [2.51, 4.41, 6.74], "In32": [-0.02, 1.86, 1.12], "In35": [1.53, 2.93, 3.88], "In37": [2.69, 1.0, 10.25], "In39": [3.86, 1.26, 7.28], "O45": [8.15, 3.16, 5.72], "O46": [7.7, 1.17, 9.55], "O48": [2.53, 4.46, 4.69], "O52": [1.79, 9.85, 2.4], "O53": [2.45, 11.5, 4.75], "O54": [3.33, 3.11, 8.01], "O55": [5.71, 2.26, 6.56], "O56": [7.56, 0.17, 6.72], "O58": [9.9, 0.94, 2.52], "O60": [4.31, -0.05, 0.96], "O61": [2.32, 1.46, 5.41], "O66": [6.65, 3.64, 9.15], "O67": [4.56, 1.21, 9.31], "O69": [9.72, 9.01, 1.09], "O72": [9.35, 6.29, 1.6], "O73": [8.26, 8.85, 6.36], "O75": [6.2, 4.62, 0.98], "O76": [9.76, 3.31, 0.0], "O78": [7.51, 0.57, 3.78], "O80": [8.48, 3.71, 2.49], "O82": [6.51, 1.78, 1.2], "O83": [0.6, 3.56, 7.17], "O85": [2.01, 9.12, 6.2], "O87": [10.6, 3.69, 4.46], "O91": [9.92, 1.71, 8.08], "O92": [4.76, 1.43, 3.48], "O94": [8.74, 6.14, 4.16], "O97": [2.16, 10.38, 10.13], "O99": [10.19, 9.83, 3.92], "O100": [1.58, 1.27, 2.58], "O101": [0.82, 3.81, 2.08], "O102": [4.91, 10.12, 3.59], "O104": [9.04, 4.32, 8.06], "Ni106": [6.09, 11.69, 2.26]}}, {"charge": "+3", "unpaired_electrons": 1, "carriers": "on or beside the defect", "formation_energy_in_r2scan_ev": -2.64, "correction_included_in_hse06_ev": 1.38, "bonds_of_the_added_Ni": "O at 1.85, O at 1.89, O at 1.89, O at 1.91, O at 2.13, O at 2.29 Å", "atoms_with_most_spin": [{"atom": "Ni106", "spin": 0.92}], "other_minima": [{"uncorrected_energy_over_this_in_hse06_ev": 0.07, "unpaired_electrons": 1}, {"uncorrected_energy_over_this_in_hse06_ev": 0.93, "unpaired_electrons": 3}, {"uncorrected_energy_over_this_in_hse06_ev": 1.2, "unpaired_electrons": 1, "carriers": "some spread over the cell"}], "unpaired_electrons_tried_in_either_method": [1, 3], "starts": {"HSE06": 4, "r²SCAN": 26}, "largest_force_ev_per_angstrom": 0.033, "relaxed_positions_of_atoms_that_moved_over_0.15_angstrom": {"In3": [7.85, 2.27, 7.74], "In4": [6.61, 9.86, 7.47], "In6": [9.37, 10.63, 5.7], "In7": [10.32, 5.0, 2.88], "In10": [9.04, 2.25, 4.02], "In16": [9.56, 11.4, 9.01], "In18": [6.16, 0.4, -0.39], "In19": [8.86, 10.65, 2.39], "In21": [6.08, 0.64, 5.2], "In23": [7.84, 3.13, 0.38], "In24": [0.77, 11.12, 3.77], "In35": [1.6, 3.07, 3.99], "O45": [8.19, 3.15, 5.76], "O46": [7.72, 1.19, 9.61], "O48": [2.25, 4.95, 4.74], "O51": [3.28, 8.22, 8.88], "O55": [5.7, 2.26, 6.52], "O56": [7.59, 0.17, 6.76], "O58": [10.0, 0.94, 2.6], "O60": [4.3, -0.03, 0.93], "O63": [5.72, 6.54, 9.2], "O66": [6.65, 3.62, 9.22], "O69": [9.68, 9.02, 1.07], "O70": [7.12, 10.51, 1.19], "O72": [9.35, 6.28, 1.6], "O73": [8.24, 8.86, 6.38], "O75": [6.26, 4.64, 1.0], "O76": [9.8, 3.25, 0.1], "O78": [7.59, 0.62, 3.8], "O80": [8.48, 3.71, 2.53], "O82": [6.5, 1.75, 1.26], "O85": [1.94, 8.89, 6.34], "O87": [10.61, 3.72, 4.5], "O91": [9.96, 1.71, 8.09], "O92": [4.92, 1.44, 3.4], "O94": [8.74, 6.18, 4.15], "O96": [6.82, 7.42, 1.02], "O99": [10.25, 9.85, 3.94], "O100": [1.66, 1.33, 2.74], "O101": [0.87, 3.84, 2.15], "O102": [5.34, 10.42, 3.38], "O104": [8.98, 4.27, 8.17], "Ni106": [6.13, 11.73, 2.27]}}, {"charge": "+2", "unpaired_electrons": 2, "carriers": "on or beside the defect", "lowest_of_the_charges_tried_at_fermi_levels": "above 0.92 eV", "formation_energy_in_r2scan_ev": -2.26, "correction_included_in_hse06_ev": 0.71, "bonds_of_the_added_Ni": "O at 2.01, O at 2.01, O at 2.03, O at 2.12, O at 2.17, O at 2.24 Å", "atoms_with_most_spin": [{"atom": "Ni106", "spin": 1.69}], "other_minima": [{"uncorrected_energy_over_this_in_hse06_ev": 0.34, "unpaired_electrons": 2}], "unpaired_electrons_tried_in_either_method": [0, 2], "starts": {"HSE06": 3, "r²SCAN": 12}, "largest_force_ev_per_angstrom": 0.01, "relaxed_positions_of_atoms_that_moved_over_0.15_angstrom": {"In3": [7.82, 2.26, 7.72], "In6": [9.34, 10.64, 5.68], "In7": [10.31, 5.0, 2.9], "In10": [9.02, 2.24, 4.02], "In16": [9.55, 11.4, 8.99], "In18": [6.17, 0.4, -0.35], "In19": [8.84, 10.64, 2.37], "In21": [6.02, 0.66, 5.19], "In22": [3.44, 11.39, 2.73], "In23": [7.82, 3.16, 0.37], "In24": [0.73, 11.12, 3.75], "In35": [1.6, 3.06, 4.0], "O45": [8.19, 3.17, 5.76], "O46": [7.71, 1.16, 9.56], "O48": [2.25, 4.93, 4.74], "O51": [3.29, 8.21, 8.92], "O53": [2.62, 11.01, 4.6], "O55": [5.72, 2.27, 6.55], "O56": [7.58, 0.17, 6.74], "O58": [9.97, 0.93, 2.58], "O60": [4.33, -0.06, 0.99], "O63": [5.71, 6.55, 9.19], "O66": [6.65, 3.63, 9.22], "O69": [9.73, 8.99, 1.07], "O70": [7.17, 10.4, 1.11], "O72": [9.35, 6.27, 1.6], "O73": [8.25, 8.87, 6.36], "O75": [6.22, 4.64, 1.01], "O76": [9.79, 3.25, 0.09], "O78": [7.58, 0.59, 3.82], "O80": [8.48, 3.72, 2.54], "O82": [6.53, 1.8, 1.21], "O85": [2.04, 8.87, 6.35], "O87": [10.61, 3.72, 4.5], "O91": [9.96, 1.71, 8.08], "O92": [4.8, 1.48, 3.51], "O94": [8.73, 6.18, 4.15], "O97": [2.17, 10.4, 10.08], "O99": [10.23, 9.85, 3.93], "O100": [1.63, 1.34, 2.73], "O101": [0.86, 3.84, 2.15], "O104": [8.97, 4.28, 8.16], "Ni106": [6.12, 11.68, 2.29]}}, {"charge": "+1", "unpaired_electrons": 3, "carriers": "some spread over the cell", "bonds_of_the_added_Ni": "O at 2.01, O at 2.01, O at 2.03, O at 2.12, O at 2.17, O at 2.24 Å", "atoms_with_most_spin": [{"atom": "Ni106", "spin": 1.69}], "other_minima": [{"uncorrected_energy_over_this_in_hse06_ev": 0.33, "unpaired_electrons": 3}], "unpaired_electrons_tried_in_either_method": [1, 3], "starts": {"HSE06": 3, "r²SCAN": 14}, "largest_force_ev_per_angstrom": 0.007, "relaxed_positions_of_atoms_that_moved_over_0.15_angstrom": {"In3": [7.82, 2.26, 7.72], "In6": [9.34, 10.64, 5.68], "In7": [10.31, 5.0, 2.9], "In10": [9.01, 2.24, 4.02], "In16": [9.55, 11.4, 8.99], "In18": [6.18, 0.4, -0.35], "In19": [8.84, 10.64, 2.36], "In21": [6.01, 0.66, 5.19], "In22": [3.43, 11.39, 2.72], "In23": [7.82, 3.17, 0.37], "In24": [0.73, 11.12, 3.75], "In35": [1.6, 3.06, 3.99], "O45": [8.19, 3.17, 5.75], "O46": [7.71, 1.17, 9.57], "O48": [2.25, 4.94, 4.74], "O51": [3.28, 8.22, 8.9], "O53": [2.61, 11.02, 4.6], "O55": [5.71, 2.28, 6.56], "O56": [7.57, 0.18, 6.74], "O58": [9.97, 0.94, 2.58], "O60": [4.32, -0.06, 0.99], "O63": [5.71, 6.56, 9.19], "O66": [6.65, 3.63, 9.22], "O69": [9.72, 8.99, 1.07], "O70": [7.16, 10.4, 1.11], "O72": [9.34, 6.27, 1.6], "O73": [8.25, 8.87, 6.36], "O75": [6.21, 4.64, 1.01], "O76": [9.79, 3.26, 0.09], "O78": [7.57, 0.59, 3.82], "O80": [8.48, 3.72, 2.54], "O82": [6.52, 1.8, 1.22], "O85": [2.03, 8.88, 6.34], "O87": [10.61, 3.71, 4.5], "O91": [9.95, 1.72, 8.08], "O92": [4.8, 1.48, 3.52], "O94": [8.73, 6.18, 4.16], "O97": [2.17, 10.4, 10.09], "O99": [10.23, 9.85, 3.93], "O100": [1.63, 1.33, 2.72], "O101": [0.86, 3.85, 2.15], "O104": [8.97, 4.28, 8.16], "Ni106": [6.12, 11.69, 2.3]}}, {"charge": "0", "unpaired_electrons": 2, "carriers": "some spread over the cell", "bonds_of_the_added_Ni": "O at 2.01, O at 2.01, O at 2.03, O at 2.12, O at 2.17, O at 2.24 Å", "atoms_with_most_spin": [{"atom": "Ni106", "spin": 1.69}], "other_minima": [{"uncorrected_energy_over_this_in_hse06_ev": 0.32, "unpaired_electrons": 2}], "unpaired_electrons_tried_in_either_method": [0, 2], "starts": {"HSE06": 3, "r²SCAN": 17}, "largest_force_ev_per_angstrom": 0.005, "relaxed_positions_of_atoms_that_moved_over_0.15_angstrom": {"In3": [7.82, 2.26, 7.72], "In6": [9.34, 10.65, 5.68], "In7": [10.32, 5.0, 2.9], "In10": [9.01, 2.24, 4.02], "In16": [9.56, 11.4, 8.99], "In18": [6.18, 0.4, -0.35], "In19": [8.84, 10.64, 2.36], "In21": [6.01, 0.66, 5.2], "In22": [3.44, 11.38, 2.72], "In23": [7.82, 3.17, 0.37], "In24": [0.73, 11.12, 3.74], "In35": [1.61, 3.05, 3.98], "O45": [8.19, 3.17, 5.75], "O46": [7.72, 1.18, 9.58], "O48": [2.25, 4.94, 4.73], "O51": [3.28, 8.23, 8.89], "O53": [2.61, 11.02, 4.6], "O55": [5.71, 2.28, 6.56], "O56": [7.58, 0.19, 6.75], "O58": [9.97, 0.94, 2.58], "O60": [4.33, -0.05, 0.99], "O63": [5.71, 6.56, 9.2], "O66": [6.66, 3.63, 9.21], "O69": [9.72, 8.99, 1.07], "O70": [7.16, 10.4, 1.12], "O72": [9.33, 6.26, 1.61], "O73": [8.25, 8.88, 6.36], "O75": [6.21, 4.64, 1.01], "O76": [9.79, 3.26, 0.09], "O78": [7.58, 0.58, 3.82], "O80": [8.49, 3.72, 2.54], "O82": [6.52, 1.8, 1.23], "O85": [2.02, 8.89, 6.34], "O87": [10.62, 3.71, 4.5], "O91": [9.96, 1.72, 8.08], "O92": [4.8, 1.48, 3.52], "O94": [8.74, 6.18, 4.17], "O97": [2.17, 10.4, 10.09], "O99": [10.23, 9.85, 3.93], "O100": [1.63, 1.33, 2.71], "O101": [0.86, 3.85, 2.14], "O104": [8.98, 4.29, 8.15], "Ni106": [6.12, 11.69, 2.3]}}]}